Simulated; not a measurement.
{"formula": "Y3Pd12Sn", "space_group": "P4/mmm", "property": "Bader charges", "method": {"name": "r²SCAN, with Bader's analysis of the density", "program": "our DFT code", "known_error": "In our tests on over 100 crystals, our DFT code's and VASP's mean charges of an element differed by 0.01 e in the median, and by about 0.3 e at most, in perchlorates, where our DFT code's match a calculation with all the electrons."}, "notes": ["Sites are numbered by element in the order of the structure's list, and are given only where an element's atoms differ by 0.05 e or more.", "A Bader charge is not an oxidation state: in a salt it's usually smaller, and in an alloy it also counts how the atoms share the space.", "Our own script averages the atoms' charges, and gives any maximum of the density on a bond between two like atoms of a non-metal or metalloid to those atoms.", "Electrons between the atoms, as in an electride, count as an atom's unless the density has a maximum there.", "The values leave out spin–orbit coupling."], "values": {"mean_charges_e": {"Y": 1.73, "Pd": -0.51, "Sn": 0.88}, "charges_of_unlike_sites_e": {"Pd1": -0.59, "Pd2": -0.27, "Pd3": -0.58, "Pd4": -0.58, "Pd5": -0.44}, "mean_basin_volumes_Å3": {"Y": 13.2, "Pd": 17.9, "Sn": 15.5}}, "structure": {"cell": {"a": 4.082, "c": 16.217}, "sites": [["Y", "1a", 0, 0, 0], ["Y", "2g", 0, 0, 0.2526], ["Pd", "1c", 0.5, 0.5, 0], ["Pd", "1d", 0.5, 0.5, 0.5], ["Pd", "2h", 0.5, 0.5, 0.2548], ["Pd", "4i", 0, 0.5, 0.1268], ["Pd", "4i", 0, 0.5, 0.3815], ["Sn", "1b", 0, 0, 0.5]], "relaxed_in": "r²SCAN", "starting_structure": "a calculated one from the Alexandria database"}, "ground_state": {"method": "r²SCAN", "program": "our DFT code", "energy_above_hull_meV_per_atom": 4, "magnetic_order": "none"}, "run_times": {"this_property": ["Our DFT code, r²SCAN single point with Bader charges (16 atoms, 768 k-points): 28 s on 16 vCPUs (AMD EPYC)."]}}